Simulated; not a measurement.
{"formula": "LaMg2Ni9", "space_group": "R-3m", "property": "barrier to an atom's migration", "of": {"atom": "Ni", "mechanism": "vacancy", "path": "the easiest that leads in all three directions"}, "method": {"name": "r²SCAN in a supercell, on paths from nudged elastic bands in the learned potential PET-OMat", "program": "The DFT code, with UPET 0.3.1 and ASE 3.30 for the paths", "known_error": ""}, "notes": ["The barrier is the least energy, above the lowest form of one isolated vacancy, at which the hops that were found join into one network in three directions. The energy to make the vacancy, its binding to other defects, and zero-point motion are left out.", "The supercell has 48 atoms and repeats every 9.6 Å, with the crystal's lattice held. The vacancy is neutral, since the crystal is a metal.", "The potential's own figures and the size corrections come from structures that the learned potential PET-OMat relaxed and DFT didn't. The potential was trained on PBE.", "Each energy has its own size correction, for the strain between the defect and its periodic copies, which the potential finds in a cell of 288 atoms.", "For such a defect a potential can be much farther from DFT than for a simple ion in a salt. PET-OMat takes no spins as input, and learned mostly from parallel ones.", "An element's sites are numbered in the order in which the structure lists them.", "The search follows a limited number of forms and hops, and can miss a lower path.", "Fixed settings of the search for hops, unless a run says otherwise: BFGS relaxes the defect's forms to 0.015 eV/Å or for 150 steps, whichever comes first. Each hop is first relaxed halfway along, in up to 5 of the roomiest ways past the atoms in between. Only hops that may bear on a barrier, and a few more, get a band, by one of those ways. Another way gets one only if its middle lies below that band's top, so a lower way can be missed. A band starts with 5 to 9 images between its ends, and has springs of 1 eV/Å² and the improved tangent. FIRE moves it to 0.3 eV/Å or for 25 steps, and then, with its top image climbing and looser limits for the others, to 0.04 eV/Å or for 80 steps. A band that passes a resting place is split there. A top image that hasn't settled is then moved on its own, by BFGS. A hop is given up if its ends relax to other places, if over 0.12 eV/Å is left on its top image, or if an atom jumps over 2.2 Å between images. In a larger cell BFGS relaxes each form and saddle to 0.01 eV/Å or for 110 steps, with a saddle kept from moving along its unstable mode, or along its band if none is found. It counts as lost there if its fastest atom's distance to one of its 4 nearest neighbours changes by over 0.3 Å. Any band still running 120 minutes into the search is stopped, and so is any relaxation at 180 minutes.", "Fixed settings of the denser bands in PET-OMat: up to 12 hops that still have no saddle, and may decide the easiest path or the barrier that was asked for, get such bands from two starts, and keep the lower. Those have 7 to 35 images between their ends, whatever number the run has set, and springs of 5 eV/Å². FIRE moves them whole for up to 250 steps, and only then do their top images climb, by BFGS. They are given up 220 minutes into the search, and in this potential the search's other two limits on time are 180 minutes longer than usual.", "Fixed settings of DFT's correction of a hop: it takes up to 10 quasi-Newton steps, which start from the potential's force constants and move no atom over 0.2 Å. They end once the next is predicted to change the energy by under 0.02 eV, or 0.06 after the last that is allowed, and that change is added. A saddle whose first forces reach 0.15 eV/Å (rms) is also tested by a step off it, if any step is left."], "caution": "The crystal's structure or ground state is in some doubt; see the notes after the results.", "structure": {"cell": {"a": 4.866, "c": 23.522}, "sites": [["La", "3a", 0, 0, 0], ["Mg", "6c", 0, 0, 0.1451], ["Ni", "3b", 0, 0, 0.5], ["Ni", "6c", 0, 0, 0.3337], ["Ni", "18h", 0.1652, 0.8348, 0.248]], "relaxed_in": "r²SCAN", "starting_structure": "a measured one from the Crystallography Open Database"}, "values": {"barrier_in_all_three_directions_eV": 1.95, "hops_calculated_in_DFT": [{"between": "Ni2 and Ni3", "length_Å": 2.45, "direction": "along ⟨2 −2 1⟩", "saddle_above_the_lowest_form_eV": 1.59}, {"between": "Ni2 and Ni3", "length_Å": 2.45, "direction": "along ⟨−2 2 1⟩", "saddle_above_the_lowest_form_eV": 1.64}, {"between": "Ni3 and Ni1", "length_Å": 2.38, "direction": "along ⟨−2 2 1⟩", "saddle_above_the_lowest_form_eV": 1.95}], "neighbours_of_the_moving_atom": {"at_the_limiting_saddle": "2 Ni at 2.33 Å and 3 Mg at 2.52 to 2.61 Å", "nearest_other_atom_there": "Ni at 2.88 Å", "nearest_Ni_there_had_they_not_moved": "2.28 Å", "nearest_Ni_when_it_is_on_its_lattice_site": "6 at 2.38 Å"}, "size_correction_in_the_barrier_eV": 0.0, "by_the_learned_potential_alone": {"barrier_in_all_three_directions_eV": 1.78, "energies_along_the_limiting_hop_without_size_correction_eV": [1.01, 1.23, 1.62, 1.78, 1.61, 1.23, 1.01], "limiting_hop_bows_by_Å": 0.2}}, "ground_state": {"method": "r²SCAN", "program": "dft", "energy_above_hull_meV_per_atom": 8, "magnetic_order": "ferromagnetic"}, "notes_on_the_results": {"notes": ["As the potential relaxes it, without DFT, the vacancy is lowest at Ni2. It is 1.04 eV higher at Ni3 and 1.04 eV higher at Ni1.", "For the lowest vacancy and the other saddles, DFT's energy is that of a structure which the potential relaxed and DFT didn't, since DFT's forces on it were already small. Only hops between Ni's own sites were tried, though in an alloy a path through another element's may be lower.", "The supercell's net moment is 12.4 μB with the vacancy at rest, and 12.5 at the saddle, where the moving Ni has 0.5. Each was started from one pattern of spins, and other states of the spins or orbitals, which weren't searched, could shift the barrier.", "On the potential's vacancy and saddle, r²SCAN found forces of 0.06 eV/Å (rms). Relaxing the saddle in r²SCAN moved atoms by up to 0.05 Å. That took 1 step for the saddle.", "Of 6 candidate hops, the potential has a finished band for each. With no correction for the cell's size, it has the limiting hop's top at 1.78 eV. The lowest hops that this calculation left to the potential are one from Ni2 to Ni2, of 2.81 Å along ⟨1 −1 0⟩, with its top at 1.65 eV; one from Ni3 to Ni3, of 2.41 Å along a, at 1.99 eV; one from Ni3 to Ni3, of 2.45 Å along a, at 2.15 eV.", "The easiest path, which crosses the crystal in the ab plane, takes 1.64 eV, by a calculation that rests partly on structures which only the potential relaxed.", "In the supercell the potential has 1.59 eV for the saddle that limits its own easiest path, and on the same structures, with no atom moved, a second potential, MACE-MPA-0, has 1.56 eV.", "The remaining notes are on the crystal's structure and ground state.", "DFT often gives a metal weak moments that the real one lacks, so this one's may not be real."]}, "run_times": {"this_property": ["The learned potential PET-OMat, relaxations and nudged elastic bands for a vacancy's hops, then single points of the smaller cell in MACE-MPA-0 (47 atoms, at least 6 paths, minima and saddles relaxed again with 287 atoms): 2.6 min on 16 vCPUs (AMD EPYC).", "The learned potential PET-OMat, finite-difference Hessian to precondition DFT's steps, 4 runs (47 atoms): 24 to 38 s each on 4 vCPUs, summing to 1.8 min.", "r²SCAN single point, 5 runs (47 atoms, 108 k-points, spin-polarised): 86 s to 8.8 min each on 16 vCPUs, summing to 24 min.", "Together these used 7.2 vCPU-hours."]}}